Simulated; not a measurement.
{"formula": "BiInSnO6", "space_group": "P4_2nm", "property": "band gap", "method": {"name": "HSE06, without phonons or spin–orbit coupling, but for the values that name the coupling", "program": "dft", "known_error": "In our tests on 31 oxides and halides of Zn, Cd, Ga, In, Ge, Sn or Sb, HSE06's gap was nearly always narrower than the measured one, by 0.55 eV on average."}, "notes": ["The change that spin–orbit coupling makes to the gap is from HSE06 made self-consistent with it."], "structure": {"cell": {"a": 4.859, "c": 9.838}, "sites": [["Bi", "2a", 0, 0, 0], ["In", "2a", 0, 0, 0.3329], ["Sn", "2a", 0, 0, 0.666], ["O", "4c", 0.1889, 0.1889, 0.8306], ["O", "4c", 0.1939, 0.1939, 0.5055], ["O", "4c", 0.1991, 0.1991, 0.1628]], "relaxed_in": "r²SCAN", "starting_structure": "a calculated one from the Alexandria database"}, "values": {"band_gap_eV": 1.32, "gap_type": "direct", "valence_top_at": "Γ", "conduction_bottom_at": "Γ", "least_direct_gap_eV": 1.32, "band_gap_with_spin_orbit_eV": 1.36, "least_direct_gap_with_spin_orbit_eV": 1.36}, "ground_state": {"method": "r²SCAN", "program": "dft", "energy_above_hull_meV_per_atom": 26, "band_gap_eV": 0.31, "band_gap_with_spin_orbit_eV": 0.34, "magnetic_order": "none"}, "notes_on_the_results": {"notes": ["The coupling changes the ground state's gap by at most a third, and on average narrows its direct gaps by under a third of the least one, so the bands are taken not to be inverted by it."]}, "run_times": {"this_property": ["HSE06 single point (18 atoms, 64 k-points): 38 s on 16 vCPUs (AMD EPYC).", "HSE06 single point with band energies (18 atoms, 75 k-points, bands at 3 k-points): 43 s on 16 vCPUs (AMD EPYC).", "HSE06+SOC single point (18 atoms, 75 k-points): 4.2 min on 16 vCPUs (AMD EPYC).", "Together these used 90 vCPU-minutes."]}}